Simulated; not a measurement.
{"formula": "YLaO3", "space_group": "Ia-3", "property": "random alloy", "of": {"alloy": "(Y1-xLax)2O3", "x": 0.5}, "method": {"name": "r²SCAN on a special quasirandom cell of 120 atoms, at 0 K and without the entropy of mixing; the gap is HSE06's without spin–orbit coupling, self-consistent on one k-point, plus what a dense mesh adds in the end members, and with degenerate band edges averaged", "program": "The DFT code, and icet 4.0 for the arrangement", "known_error": "In our tests on crystals other than halides to which it gave 4 to 6 eV, HSE06 missed 14 measured band gaps by 0.4 eV on average, nearly always too narrow, and 28 edges of absorption by as much, either way; in 15 alloys, mostly of tetrahedral semiconductors, its bowing was 0.2 eV off on average."}, "notes": ["The distances are means over each shared site's 6 nearest atoms.", "Y is spread evenly over 2 kinds of site, though real atoms may prefer one.", "The formation energy is relative to double hcp La, hcp Y (ferromagnetic in r²SCAN, unlike the real metal; the moments lower it by about 40 meV per atom) and O₂ molecules."], "structure": {"cell": {"a": 10.993}, "sites": [[{"Y": 0.5, "La": 0.5}, "8a", 0, 0, 0], [{"Y": 0.5, "La": 0.5}, "24d", 0.2802, 0, 0.25], ["O", "48e", 0.1002, 0.1402, 0.6291]], "relaxed_in": "r²SCAN", "starting_structure": "one between the relaxed Y2O3 and La2O3, both begun in the structure of Y2O3, which is a measured one from the Crystallography Open Database"}, "values": {"band_gap_eV": 5.16, "band_gap_with_spin_orbit_eV": 5.15, "gap_type": "indirect", "valence_top_at": "H", "conduction_bottom_at": "Γ", "least_direct_gap_eV": 5.33, "bowing_at_this_x_eV": 0.55, "end_members_gaps_in_this_structure_eV": {"Y2O3": 5.65, "La2O3": 4.92}, "mixing_energy_meV_per_atom": 25.1, "interaction_parameter_eV_per_shared_site": 0.251, "formation_energy_eV_per_atom": -3.751, "density_g_per_cm3": 5.52, "volume_Å3_per_atom": 16.61, "volume_above_vegards_law_percent": -0.1, "mean_nearest_neighbour_distances_Å": {"Y–O": 2.31, "La–O": 2.43}}, "ground_state": {"method": "r²SCAN", "program": "dft", "energy_above_hull_meV_per_atom": 25}, "notes_on_the_results": {"notes": ["The structure is the supercell's average, in Y2O3's symmetry, and the atoms lie up to 0.21 Å from its sites. A learned potential took the relaxation's first steps, and DFT finished it.", "Another structure of this formula, one from the Materials Project in space group Pnma, lies 11 meV per atom below the crystal. That structure has a formation energy of −3.761 eV per atom and 15.3 Å³ per atom, and is listed with 20 atoms in its primitive cell. On its own mesh of k-points, that structure's gap is 5.0 eV in r²SCAN. The Materials Project or the COD lists a sample in that space group."]}, "run_times": {"this_property": ["The learned potential PET-MAD, first guess at the structure, which DFT may not use, 2 runs (40 atoms): 13 s each on 4 vCPUs.", "r²SCAN single point, 4 runs (40 atoms): from 15 s (4×4×4 k-mesh) to 53 s (3×3×3 k-mesh, spin-polarised) on 4 vCPUs, summing to 2.1 min.", "r²SCAN single point, 2 runs (40 atoms): 11 s (4×4×4 k-mesh) and 18 s (3×3×3 k-mesh, spin-polarised) on 16 vCPUs (AMD EPYC).", "r²SCAN relaxation, 3 runs: from 12 s (40 atoms, 3×3×3 k-mesh, 4 steps) to 11 min (120 atoms, 2×2×2 k-mesh, 5 steps) on 16 vCPUs, summing to 12 min.", "r²SCAN single point with band energies, 2 runs (40 atoms, 3×3×3 k-mesh): 2 s (bands at 12 k-points) and 3 s (bands at 26 k-points) on one H100 GPU.", "r²SCAN single point with band energies, 4 runs: from 15 s (40 atoms, 3×3×3 k-mesh, bands at 14 k-points) to 5.0 min (120 atoms, 1 k-point, bands at 14 k-points) on 16 vCPUs (AMD EPYC), summing to 5.9 min.", "r²SCAN single point with band energies, 2 runs (40 atoms, 3 k-points, bands at 3 k-points): 17 to 24 s each on 4 vCPUs (Intel Xeon).", "The learned potential PET-MAD, relaxations of the shaken end members, with the choice of their supercell (120 atoms): 41 s on 4 vCPUs (Intel Xeon).", "HSE06 single point with band energies, 4 runs (40 atoms, bands at 3 k-points): from 2.7 min to 5.0 min (both of those: 3 k-points) on 16 vCPUs, summing to 15 min.", "icet and the learned potential PET-MAD, search for a special quasirandom structure, and its relaxation to start DFT from (120 atoms): 46 s on 4 vCPUs (Intel Xeon).", "r²SCAN+SOC single point with band energies, 2 runs (40 atoms, 3 k-points, bands at 3 k-points): 1.8 to 2.2 min each on 16 vCPUs.", "HSE06 single point with unfolded bands (120 atoms, 1 k-point, bands at 3 k-points): 37 min on 16 vCPUs (AMD EPYC).", "Together these used 20 vCPU-hours and 5 s of an H100.", "Its runs, timed or not, include those on its pure end members."]}}